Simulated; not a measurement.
{"formula": "YHfB4", "space_group": "P6/mmm", "property": "Bader charges", "method": {"name": "r²SCAN, with Bader's analysis of the density", "program": "our DFT code", "known_error": "In our tests on over 100 crystals, our DFT code's and VASP's mean charges of an element differed by 0.01 e in the median, and by about 0.3 e at most, in perchlorates, where our DFT code's match a calculation with all the electrons."}, "notes": ["A Bader charge is not an oxidation state: in a salt it's usually smaller, and in an alloy it also counts how the atoms share the space.", "Our own script averages the atoms' charges, and gives any maximum of the density on a bond between two like atoms of a non-metal or metalloid to those atoms.", "Electrons between the atoms, as in an electride, count as an atom's unless the density has a maximum there.", "The values leave out spin–orbit coupling."], "structure": {"cell": {"a": 3.2, "c": 7.385}, "sites": [["Y", "1a", 0, 0, 0], ["Hf", "1b", 0, 0, 0.5], ["B", "4h", "1/3", "2/3", 0.2684]], "relaxed_in": "r²SCAN", "starting_structure": "a calculated one from the Open Quantum Materials Database"}, "values": {"mean_charges_e": {"Y": 1.51, "Hf": 1.79, "B": -0.82}, "mean_basin_volumes_Å3": {"Y": 13.5, "Hf": 11.4, "B": 10.1}}, "ground_state": {"method": "r²SCAN", "program": "our DFT code", "energy_above_hull_meV_per_atom": 0, "magnetic_order": "none"}, "run_times": {"this_property": ["Our DFT code, r²SCAN single point with Bader charges (6 atoms, 1,792 k-points): 9 s on 4 vCPUs (AMD EPYC)."]}}